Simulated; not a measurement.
{"formula": "BaZrCl6", "space_group": "C2/c", "property": "spin–orbit splittings at the band edges", "method": {"name": "r²SCAN with spin–orbit coupling", "program": "dft", "known_error": "In our tests on 11 semiconductors with no atom heavier than tellurium, r²SCAN's split-off energies were typically 5% under the measured ones (in Carrier and Wei, arXiv:cond-mat/0403409), while its gaps are usually too narrow, and its spin splittings have had only one test against measurement (Sakano et al., arXiv:1205.3005)."}, "notes": ["The bands, and so the gap, were made self-consistent with spin–orbit coupling, with no atom moved.", "The crystal has an inversion, which with time reversal keeps every level twofold, so no band's spins are split.", "Coordinates of k are in the reciprocal axes of the conventional cell.", "The remaining notes are on the crystal's structure and ground state.", "The gap of a halide in r²SCAN+rVV10 is typically 25 to 35% too narrow, by our tests."], "values": {"r²SCAN_gap_without_the_coupling_eV": 3.78, "r²SCAN_gap_with_the_coupling_eV": 3.77, "valence_top_at": "near k = (0, 0.25, 0)", "conduction_bottom_at": "near k = (0.96, 0, 0)", "valence_spin_splitting_meV": 0, "valence_spin_splitting_coefficient_α_eV_Å": 0, "conduction_spin_splitting_meV": 0, "conduction_spin_splitting_coefficient_α_eV_Å": 0}, "structure": {"cell": {"a": 10.017, "b": 8.471, "c": 10.748, "beta": 92.07}, "sites": [["Ba", "4e", 0, 0.5244, 0.25], ["Zr", "4c", 0.25, 0.25, 0], ["Cl", "8f", 0.0283, 0.1736, 0.918], ["Cl", "8f", 0.1781, 0.4699, 0.501], ["Cl", "8f", 0.1827, 0.214, 0.2184]], "relaxed_in": "r²SCAN+rVV10", "starting_structure": "a guess, made by putting other elements into another crystal's structure, and relaxing or resizing it with learned potentials"}, "ground_state": {"method": "r²SCAN+rVV10", "program": "dft", "energy_above_hull_meV_per_atom": 0, "magnetic_order": "none"}, "notes_on_the_results": {"notes": ["Without the coupling, neither edge is a threefold level that lies clear of the other bands, so no split-off energy is given."]}, "run_times": {"this_property": ["r²SCAN single point (16 atoms, 24 k-points): 14 s on 4 vCPUs (Intel Xeon).", "r²SCAN single point (16 atoms, 96 k-points): 6 s on 16 vCPUs (AMD EPYC).", "r²SCAN single point with band energies, 2 runs (16 atoms, 24 k-points): 7 s (bands at 42 k-points) and 12 s (bands at 25 k-points) on 16 vCPUs.", "r²SCAN+SOC single point with band energies (16 atoms, 24 k-points, with a search for the band edges over many further k-points): 14 s on 16 vCPUs (AMD EPYC).", "Together these used 11 vCPU-minutes."]}}